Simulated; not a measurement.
{"formula": "Sr2Rh2Ga3", "space_group": "C2/m", "property": "relaxed structure and formation energy", "method": {"name": "r²SCAN", "program": "dft", "known_error": "On alloys and other crystals with few anions or none in our tests, it missed measured formation enthalpies by 0.05 eV per atom and volumes by 1.5% on average. Its competing phases and elements may have used any of our builds. Put on one zero, their energies agreed within 0.13 meV per atom in nine of ten, but about one magnetic run in fifty ended in another state."}, "notes": ["A learned potential took the relaxation's first steps, and DFT finished it. No distortion of lower symmetry was looked for, except any that an order of spins or orbitals brings, so the crystal may be unstable against one.", "The hull is built from a list of measured and predicted phases of these elements, in the same method. Most of those were relaxed by a learned potential and then loosely by DFT, which in a few left the potential's cell as it was.", "In our tests the cohesive energies of 22 transition metals missed by 0.4 eV per atom on average, and a compound carries its elements' errors in proportion.", "The states at the Fermi level are averaged over about 0.1 eV.", "A label such as Ga1 counts that element's sites, in the structure's order.", "The formation energy is relative to fcc Sr (ferromagnetic in r²SCAN, unlike the real metal; the moments lower that metal by about 8 meV per Sr atom), fcc Rh and α-Ga.", "Our list of phases has no other structure of this formula, so none was compared."], "structure": {"cell": {"a": 11.119, "b": 3.984, "c": 7.661, "beta": 118.35}, "sites": [["Sr", "4i", 0.363, 0, 0.2386], ["Rh", "4i", 0.3757, 0, 0.7935], ["Ga", "2a", 0, 0, 0], ["Ga", "4i", 0.1569, 0, 0.44]], "relaxed_in": "r²SCAN", "before_relaxation": {"source": "a calculated one from the Alexandria database", "space_group": "C2/m", "cell": {"a": 11.126, "b": 4.028, "c": 7.693, "beta": 117.86}, "sites": [["Sr", "4i", 0.3614, 0, 0.2376], ["Rh", "4i", 0.3752, 0, 0.7931], ["Ga", "2a", 0, 0, 0], ["Ga", "4i", 0.1537, 0, 0.44]]}}, "values": {"formation_energy_eV_per_atom": -0.657, "energy_above_hull_meV_per_atom": 46, "cohesive_energy_eV_per_atom": 3.94, "band_gap_eV": 0.0, "states_at_fermi_level_per_eV_per_atom": 0.38, "unenhanced_sommerfeld_coefficient_mJ_per_K2_per_mol_of_atoms": 0.91, "density_g_per_cm3": 6.56, "volume_Å3_per_atom": 21.33, "magnetic_order": "none", "dimensions_of_bonding": 3, "is_polar": false, "nearest_neighbours_Å": {"Rh–Ga": 2.51, "Sr–Rh": 3.03}, "neighbours": {"Sr": "4 Rh (1 at 3.03, 2 at 3.23 and 1 at 3.48 Å), 8 Ga at 3.26 to 3.55 Å and 3 Sr (1 at 3.71 and 2 at 3.86 Å)", "Rh": "5 Ga (2 at 2.51, 2 at 2.59 and 1 at 2.65 Å), 4 Sr (1 at 3.03, 2 at 3.23 and 1 at 3.48 Å) and 1 Rh at 3.06 Å", "Ga1": "4 Rh at 2.51 Å, 2 Ga at 2.97 Å and 6 Sr (4 at 3.50 and 2 at 3.55 Å)", "Ga2": "3 Rh (2 at 2.59 and 1 at 2.65 Å), 3 Ga (2 at 2.70 and 1 at 2.97 Å) and 5 Sr (2 at 3.26, 1 at 3.31 and 2 at 3.50 Å)"}, "lowest_mixture_of_other_formulas": [{"formula": "SrRhGa", "space_group": "P4/nmm", "share_of_atoms": 0.429, "formation_energy_eV_per_atom": -0.699, "structure_is_from": "OQMD"}, {"formula": "SrRh2Ga2", "space_group": "Fddd", "share_of_atoms": 0.357, "formation_energy_eV_per_atom": -0.768, "structure_is_from": "the Materials Project"}, {"formula": "SrGa2", "space_group": "P6/mmm", "share_of_atoms": 0.214, "formation_energy_eV_per_atom": -0.602, "structure_is_from": "the Materials Project"}], "energy_above_that_mixture_meV_per_atom": 46}, "notes_on_the_results": {"notes": ["The relaxed crystal is itself among the listed phases, one built by analogy with a form of Sr₂Rh₂In₃.", "No lower state came from starting with parallel or opposed spins."]}, "run_times": {"relaxation_and_ground_state": ["The learned potential PET-MAD, first guess at the structure, which DFT may not use (7 atoms): 11 s on 4 vCPUs (Intel Xeon).", "r²SCAN single point, 6 runs (7 atoms): from 7 s (240 k-points, light settings) to 25 s (240 k-points, spin-polarised, light settings) on 4 vCPUs, summing to 83 s.", "r²SCAN single point, 5 runs: from 6 s (7 atoms, 675 k-points) to 12 s (14 atoms, 120 k-points, spin-polarised, light settings) on 16 vCPUs, summing to 44 s.", "r²SCAN relaxation, 2 runs (7 atoms): 8 s (240 k-points, 6 steps) and 10 s (675 k-points, 4 steps) on 16 vCPUs.", "r²SCAN single point with band energies (7 atoms, 288 k-points, bands at 424 k-points): 8 s on 16 vCPUs (AMD EPYC).", "Together these used 25 vCPU-minutes."]}}